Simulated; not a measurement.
{"formula": "Na5V3F12", "space_group": "P-62m", "property": "electric field gradients and quadrupole couplings", "method": {"name": "r²SCAN+U (U = 1 eV on V)", "program": "dft", "known_error": "In our tests on 74 crystals, none a known magnet or with a U, 83 quadrupole couplings lay typically 10% from the measured ones, but small ones can be far off, and in four salts with nearly degenerate d orbitals Fe's Mössbauer splittings were mostly 1.6 to 3 times too large."}, "notes": ["The gradients are for atoms at rest. Vzz is the tensor's principal value of largest size. A coupling is the size of eQVzz/h, for the isotope's tabulated quadrupole moment Q (Stone, IAEA, INDC(NDS)-0833, 2021). A site's number counts its element's sites in the structure's order.", "The gradients are those of the magnetic state, whose order, uneven filling of the orbitals or slight distortion can give a site a gradient or an asymmetry that the structure's symmetry forbids. Where it makes a site's atoms differ, the largest is given. An NQR line leaves out the hyperfine field of that order, which would split it.", "The remaining notes are on the crystal's structure and ground state.", "r²SCAN+U can choose the wrong magnetic order, or give one to a crystal that really has none."], "caution": "Some of these results are doubtful; see the notes after them.", "values": {"sites": {"Na1": {"Vzz_1e21_V_per_m2": -0.34, "asymmetry": 0.0, "Vzz_axis": "along c", "isotope": "23Na", "quadrupole_coupling_size_MHz": 0.85, "highest_NQR_line_MHz": 0.425}, "Na2": {"Vzz_1e21_V_per_m2": 0.55, "asymmetry": 0.44, "Vzz_axis": "along c", "isotope": "23Na", "quadrupole_coupling_size_MHz": 1.39, "highest_NQR_line_MHz": 0.719}, "V": {"Vzz_1e21_V_per_m2": 4.19, "asymmetry": 0.38, "isotope": "51V", "quadrupole_coupling_size_MHz": 5.27, "highest_NQR_line_MHz": 1.11}, "F1": {"Vzz_1e21_V_per_m2": 3.94, "asymmetry": 0.78}, "F2": {"Vzz_1e21_V_per_m2": 4.18, "asymmetry": 0.28}, "F3": {"Vzz_1e21_V_per_m2": 3.17, "asymmetry": 0.63}}}, "structure": {"cell": {"a": 9.414, "c": 3.188}, "sites": [["Na", "2c", "1/3", "2/3", 0], ["Na", "3f", 0.2953, 0, 0], ["V", "3g", 0.6699, 0, 0.5], ["F", "3f", 0.5353, 0, 0], ["F", "3f", 0.8081, 0, 0], ["F", "6k", 0.2016, 0.4468, 0.5]], "relaxed_in": "r²SCAN+U (U = 1 eV on V)", "starting_structure": "a calculated one from the Alexandria database"}, "ground_state": {"method": "r²SCAN+U", "program": "dft", "energy_above_hull_meV_per_atom": 13, "magnetic_order": "ferromagnetic", "kind_of_order_is_decided_in_this_method": false}, "notes_on_the_results": {"notes": ["At V, F1, F2 and F3, a coarser mesh of k-points may change the gradient by up to a quarter, or by 0.04 × 10²¹ V/m² where it is small.", "The remaining notes are on the crystal's structure and ground state.", "The magnetic order is undecided, since the lowest states are too close to rank with confidence.", "The electrons with a U may settle in several states, and this is the lowest that a search found in this cell.", "The crystal comes out as a metal with its U, which suits insulators: a U favours moments, and an order of charges or orbitals that would open a gap can be missed."]}, "run_times": {"this_property": ["r²SCAN+U single point with electric field gradients, 2 runs (20 atoms, spin-polarised): 64 s (432 k-points) and 91 s (980 k-points) on 16 vCPUs (Intel Xeon)."]}}